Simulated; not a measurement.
{"formula": "RhGa", "space_group": "Pm-3m", "property": "relaxed structure and ground state", "method": {"name": "BLYP", "program": "dft", "in_general": "The crystal is relaxed with density functional theory in a plane-wave PAW code, using BLYP, a GGA functional, with spin. DFT starts from a learned potential's guess (PET-MAD or PET-OMat) where that lies near the starting structure, and from the starting structure too where the guess goes far. A few collinear magnetic orders are tried wherever a moment survives, and the relaxation keeps the starting symmetry unless such an order lowers it. All this is at 0 K, for perfectly ordered crystals, without zero-point energy, spin–orbit coupling, a Hubbard U or long-range dispersion forces."}, "values": {"volume_Å3_per_atom": 14.83, "density_g_per_cm3": 9.67, "formation_energy_eV_per_atom": -0.507, "band_gap_eV": 0.0, "magnetic_order": "none"}, "structure": {"cell": {"a": 3.095}, "sites": [["Rh", "1a", 0, 0, 0], ["Ga", "1b", 0.5, 0.5, 0.5]], "relaxed_in": "BLYP", "starting_structure": "a measured one from the Crystallography Open Database", "before_relaxation": {"space_group": "Pm-3m", "cell": {"a": 3.003}, "sites": [["Rh", "1a", 0, 0, 0], ["Ga", "1b", 0.5, 0.5, 0.5]]}}, "measured": ["Measured at an unlisted temperature: a = 3.003 Å (Schulz et al., Journal of Phase Equilibria, 1991; COD 1540930). The relaxed volume is 9.5% larger."], "notes_on_the_results": {"notes": ["Relaxed RhGa: space group Pm-3m, 2 atoms in the primitive cell, 14.83 Å³ per atom, 9.67 g/cm³", "Neighbours: Rh has 8 Ga at 2.68 Å and 6 Rh at 3.10 Å. Ga has 8 Rh at 2.68 Å and 6 Ga at 3.10 Å.", "Formation energy: −0.507 eV per atom, from fcc Rh (space group Fm-3m) and α-Ga (space group Cmce).", "Magnetism: no moments. No lower state came from starting with parallel spins.", "Band gap (BLYP): none, so it is a metal. The density of states at the Fermi level, averaged over about 0.1 eV, is 0.36 per eV per atom."]}, "run_times": {"this_calculation": ["BLYP single point, 4 runs (2 atoms): from 3 s to 4 s (both of those: 2,048 k-points, spin-polarised, light settings) on 4 vCPUs (AMD EPYC), summing to 15 s.", "BLYP relaxation, 2 runs (2 atoms): 5 s (3,456 k-points, 5 steps) and 8 s (6,750 k-points, 4 steps) on 4 vCPUs.", "BLYP single point with band energies (2 atoms, 1,458 k-points, bands at 231 k-points): 5 s on 4 vCPUs (Intel Xeon).", "Together these used 2.2 vCPU-minutes."]}}